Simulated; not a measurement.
{"formula": "In2SbP", "space_group": "P-4m2", "property": "surface energy and work function", "of": {"face": "(1 1 2)", "termination": "In, with SbP at 0.11 Å beneath it as cut"}, "method": {"name": "r²SCAN+rVV10 on a slab", "program": "dft", "known_error": "In our r²SCAN tests, work functions were 0.2 eV too low on average and up to 0.7 (37 faces of 16 crystals), and five elements' mean surface energies within 21% of measurement; compounds' are untested."}, "notes": ["The surface stress is rough: in our test on one face of a metal, it went from 0.8 to 1.9 N/m with the mesh and the thickness.", "The cut breaks 3.7 In–P (2.60 Å) and 3.7 In–Sb (2.78 Å) bonds per nm², for the two new faces together.", "The slab is bare and stoichiometric. A learned potential (PET-OMat) chose its cut and starting positions, from which r²SCAN+rVV10 relaxed it. A reconstruction may have been missed, and no other thickness was tried.", "The values leave out spin–orbit coupling."], "caution": "Some of these results are doubtful; see the notes after them.", "values": {"surface_energy_J_per_m2": 0.61, "work_function_eV": null, "tensile_surface_stress_averaged_over_directions_N_per_m": 0.6, "outer_atoms_move_out_from_slab_middle_A": {"In": -0.55}}, "structure": {"cell": {"a": 4.38, "c": 6.221}, "sites": [["In", "2g", 0, 0.5, 0.2748], ["Sb", "1a", 0, 0, 0], ["P", "1c", 0.5, 0.5, 0.5]], "relaxed_in": "r²SCAN+rVV10", "starting_structure": "a calculated one from the Open Quantum Materials Database", "slab": {"atoms": 28, "thickness_A": 15.4, "surface_cell": {"a": 6.19, "b": 8.78, "gamma": 90.0}}}, "ground_state": {"method": "r²SCAN+rVV10", "program": "dft", "energy_above_hull_meV_per_atom": 51, "magnetic_order": "none"}, "notes_on_the_results": {"notes": ["The crystal has next to no gap, but the slab has one of 0.77 eV, and its Fermi level is taken at the middle of that. So its levels are unreliable, and aren't given as values.", "The remaining notes are on the crystal's structure and ground state.", "In r²SCAN+rVV10, a gap as narrow as this crystal's is often half the real one, or less."]}, "run_times": {"this_property": ["The learned potential PET-OMat, first guess at the structure, which DFT may not use (4 atoms): 7 s on 4 vCPUs (AMD EPYC).", "The learned potential PET-OMat, screening and relaxations of candidate slabs, 3 runs (at most 112 atoms): from 48 s (1 face) to 2.6 min (12 faces) on 16 vCPUs (AMD EPYC), summing to 4.3 min.", "r²SCAN+rVV10 relaxation in a fixed cell, 4 runs (cell with vacuum): from 33 s (16 atoms, 54 k-points, 4 steps) to 2.6 min (24 atoms, 45 k-points, 8 steps) on 16 vCPUs (Intel Xeon), summing to 5.2 min.", "r²SCAN+rVV10 single point, 6 runs: from 11 s (8 atoms, 891 k-points) to 79 s (28 atoms, 63 k-points, cell with vacuum) on 16 vCPUs (Intel Xeon), summing to 4.5 min.", "r²SCAN+rVV10 single point, 2 runs (4 atoms): 45 s (1,755 k-points) and 3.0 min (1,890 k-points) on 4 vCPUs (Intel Xeon).", "r²SCAN+rVV10 single point with band energies, 3 runs (cell with vacuum): from 45 s (16 atoms, 117 k-points, bands at 26 k-points) to 73 s (28 atoms, 63 k-points, bands at 16 k-points) on 16 vCPUs (Intel Xeon), summing to 3.0 min.", "Together these used 4.8 vCPU-hours.", "These runs were for 4 cuts of its faces together."]}}